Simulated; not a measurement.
{"formula": "YTiAu4", "space_group": "P4/mmm", "property": "Mössbauer parameters", "of": {"nucleus": "197Au"}, "method": {"name": "r²SCAN", "program": "dft", "known_error": "Those of linear gold(I) were 11 to 38% too small, and those of square-planar gold(III) up to 1.9 mm/s off, most of all where the measured one is near zero. These runs use the DFT code's usual PAW data, as the ground state did."}, "notes": ["The hyperfine field rests on the calculated magnetic order, leaves out its orbital and dipolar parts, which can be as large, and isn't given as a value. It has hardly been tested at this nucleus, and may be several times off.", "Spin–orbit coupling is left out, which can move the gradients at and beside Au. In our tests it moved some heavy elements' by next to nothing, and Bi's in Bi₂Se₃ by over half.", "The gradients are those of the magnetic state, whose order, uneven filling of the orbitals or slight distortion can give a site a gradient or an asymmetry that the structure's symmetry forbids.", "The line was fitted to shifts from −1.47 to +2.45 mm/s, so one outside that range may be further off.", "The remaining notes are on the crystal's structure and ground state.", "r²SCAN can give a metal moments that are too large, or that the real one lacks, and can choose the wrong order."], "values": {"sites": {"Au1": {"isomer_shift_mm_per_s": null, "quadrupole_splitting_mm_per_s": -0.81, "Vzz_1e21_V_per_m2": -7.67, "asymmetry": 0, "Vzz_axis": "along c (along its bonds to Au and Y)", "contact_hyperfine_field_T": null}, "Au2": {"isomer_shift_mm_per_s": null, "quadrupole_splitting_mm_per_s": -1.29, "Vzz_1e21_V_per_m2": -12.1, "asymmetry": 0, "Vzz_axis": "along c (towards a neighbouring Ti)", "contact_hyperfine_field_T": null}}}, "structure": {"cell": {"a": 3.569, "c": 8.866}, "sites": [["Y", "1a", 0, 0, 0], ["Ti", "1d", 0.5, 0.5, 0.5], ["Au", "2g", 0, 0, 0.3443], ["Au", "2h", 0.5, 0.5, 0.1803]], "relaxed_in": "r²SCAN", "starting_structure": "a calculated one from the Alexandria database"}, "ground_state": {"method": "r²SCAN", "program": "dft", "energy_above_hull_meV_per_atom": 46, "magnetic_order": "antiferromagnetic", "kind_of_order_is_decided_in_this_method": false}, "notes_on_the_results": {"notes": ["The parameters are for atoms at rest. Velocities are for the γ ray of 77.3 keV. The splitting has the sign of eQVzz, for the ground level's tabulated quadrupole moment Q of +547 mb (Stone, IAEA, INDC(NDS)-0833, 2021). A site's number counts its element's sites in the structure's order.", "At Au1 the isomer shift comes out as +3.41 mm/s.", "At Au1 the calculation gives a contact hyperfine field of size 26.1 T.", "At Au2 the isomer shift comes out as +4.53 mm/s.", "At Au2 the calculation gives a contact hyperfine field of size 1.4 T.", "By Löwdin's projections in the DFT code, Au1's d orbitals hold 9.65 electrons, and dxy + dx²−y² − (dxz + dyz)/2 − dz² is +0.03, with z along the axis of Vzz; Au2's d orbitals hold 9.62 electrons, and dxy + dx²−y² − (dxz + dyz)/2 − dz² is +0.03, with z along the axis of Vzz. These counts move charge from anions to cations, so they compare only between sites with like neighbours, and to about 0.03 electron. A positive imbalance makes Vzz more positive, but uneven p orbitals, which aren't counted, often outweigh it.", "The isomer shift is against a source in Pt, from the density at the nucleus by a straight line that is fitted to the measured shifts of 12 sites. It misses those by nearly a fifth of their range, so the shift isn't given as a value."]}, "run_times": {"this_property": ["r²SCAN single point with electric field gradients (12 atoms, 900 k-points, spin-polarised): 49 s on 16 vCPUs (Intel Xeon).", "r²SCAN single point with electric field gradients on a coarser k-mesh as a check (12 atoms, 392 k-points, spin-polarised): 97 s on 4 vCPUs (Intel Xeon).", "r²SCAN single point (12 atoms, 392 k-points, spin-polarised): 46 s on 16 vCPUs (AMD EPYC).", "Together these used 32 vCPU-minutes."]}}